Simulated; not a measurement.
{"material": "amorphous Ti₀.₈Hf₀.₂O₁.₂₂N₀.₅₂ on GaN", "family": "amorphous insulators on GaN and silicon carbide", "design": {"channel": "GaN", "host": "Ti", "guest": "Hf", "share": 0.2, "nitrogen": 0.3}, "what": "one cell of amorphous Ti₀.₈Hf₀.₂O₁.₂₂N₀.₅₂", "formula": "Hf8Ti31N20O48", "method": "Quenched from the melt with the learned potential PET-MAD, which also gave the vibrations, and relaxed with its cell in r²SCAN (our DFT code). The gap with vibrations is from one snapshot, so its difference from the gap at rest is noisy. A gap is at Γ. It passes over one filled level for every 20 anions, and up to as many empty ones that are spread over fewer than ten atoms. Our DFT code is version 0.2.0, and VASP is version 6.6.1, in our patched build r10. PET-MAD gives forces in two ways, as the gradient of its energy and by a quicker direct prediction, which needn't agree with it. This cell was quenched with the gradient, and the glasses in the method's own check against measurements with the direct forces. The optical permittivity is from r²SCAN in VASP.", "check_against_measurements": {"summary": "Barriers for holes were compared with 18 photoemission values from three groups, mostly of simple oxides on GaN. A change of insulator within one group's values was 0.63 eV off, against 1.03 eV for predicting no change, but among the metal oxides alone it was hardly better than predicting no change. Barriers for electrons failed the same check (1.6 eV off, no better than no change), and oxynitrides, the interface's own dipole and the other properties are unchecked.", "properties": {"barrier for holes": {"bar": "missed, with an error in a change of 0.63 eV, where 0.5 was allowed and predicting no change gives 1.03", "least_change_taken_as_resolved": "0.65 eV"}}, "failed": {"barrier for electrons": "an error in a change of 1.63 eV, against a bar of 0.50 and 1.60 for predicting no change"}}, "known_limit": "Against 12 measured cases on GaN and SiC, ten of this method's conduction edges were within about 0.8 eV, as often high as low. MgO's was about 3 eV too low, and that of an oxide of Al and Ti 1.5 eV too high. So a change in the barrier for electrons between insulators was no better than predicting none.", "caveats": ["By our own rule, a cell is partly crystallised if its cations' strongest Bragg peak is over half a perfect crystal's. Glassy ones have 0.15 to 0.4 of it, and some lie between.", "The hybrid's gaps of these glasses can miss those of real films by about 2 eV either way. Silica's is 9.9 eV against a measured 8.9 (Afanas'ev and Stesmans, 2000), and MgO's barriers on GaN are 2.3 eV for holes and 0.1 for electrons, against a measured 1.2 and 2.8 (Supardan and colleagues, 2019)."], "quench_ps": 13.8, "partly_crystallised": false, "density_g_cm3": 4.879, "optical_permittivity_zz": 6.231, "gap_ev": {"r2scan": 2.361, "hse06": 3.276, "dielectric_dependent_pbe0": 3.309, "dielectric_dependent_pbe0_with_vibrations": 3.044}, "cations": {"Hf": {"anions_around": 6.0, "median_bond_angstrom": 2.096}, "Ti": {"anions_around": 5.419, "median_bond_angstrom": 1.96}}, "largest_force_left_ev_angstrom": 0.029, "structure_from_learned_potential": {"lattice_angstrom": [[11.043, 0.0, 0.0], [0.0, 11.043, 0.0], [0.0, 0.0, 11.043]], "sites_fractional": [["O", 0.5475, 0.2928, 0.3909], ["O", 0.6397, 0.9453, 0.2547], ["N", 0.1144, 0.2136, 0.0706], ["O", 0.377, 0.3912, 0.6188], ["N", 0.6579, 0.584, 0.9511], ["N", 0.2869, 0.1656, 0.5871], ["Ti", 0.9468, 0.7917, 0.0907], ["Ti", 0.8574, 0.6086, 0.6632], ["Ti", 0.5222, 0.6794, 0.9693], ["O", 0.4373, 0.6581, 0.4086], ["Ti", 0.1455, 0.2288, 0.9022], ["O", 0.6357, 0.7843, 0.4842], ["N", 0.1087, 0.4386, 0.2319], ["Ti", 0.6554, 0.9406, 0.0805], ["Ti", 0.2287, 0.3056, 0.6589], ["O", 0.4546, 0.5071, 0.8882], ["Ti", 0.4545, 0.3406, 0.2354], ["O", 0.4587, 0.064, 0.4381], ["O", 0.8747, 0.3346, 0.445], ["O", 0.9484, 0.5815, 0.3763], ["Hf", 0.0999, 0.0723, 0.1909], ["Ti", 0.3135, 0.824, 0.7372], ["Ti", 0.5507, 0.9133, 0.8278], ["O", 0.4955, 0.9878, 0.0199], ["N", 0.0576, 0.2663, 0.7391], ["N", 0.8504, 0.2996, 0.0052], ["Ti", 0.7756, 0.6966, 0.9033], ["O", 0.8327, 0.6643, 0.0806], ["O", 0.5224, 0.2447, 0.9016], ["N", 0.1471, 0.3897, 0.52], ["Hf", 0.2848, 0.7607, 0.4646], ["O", 0.1183, 0.8552, 0.471], ["O", 0.7616, 0.0401, 0.4241], ["O", 0.0562, 0.9336, 0.0743], ["Ti", 0.0143, 0.3377, 0.1078], ["N", 0.5532, 0.6854, 0.1458], ["Hf", 0.6091, 0.1101, 0.3436], ["N", 0.5979, 0.3785, 0.1419], ["O", 0.1861, 0.0748, 0.8904], ["Hf", 0.916, 0.3805, 0.8344], ["N", 0.6442, 0.8183, 0.9498], ["O", 0.0563, 0.4002, 0.9516], ["O", 0.3735, 0.4877, 0.247], ["Ti", 0.8959, 0.1655, 0.3789], ["Ti", 0.7943, 0.1492, 0.9219], ["Ti", 0.0001, 0.33, 0.5652], ["Hf", 0.0658, 0.9386, 0.8852], ["N", 0.6664, 0.047, 0.8542], ["O", 0.1918, 0.8032, 0.8604], ["O", 0.3514, 0.8465, 0.3005], ["Ti", 0.7332, 0.859, 0.6029], ["O", 0.9367, 0.0697, 0.8836], ["Ti", 0.5962, 0.6302, 0.474], ["Ti", 0.8166, 0.9131, 0.3119], ["O", 0.7633, 0.5629, 0.5275], ["O", 0.313, 0.9203, 0.5715], ["O", 0.8729, 0.562, 0.8343], ["O", 0.2827, 0.3061, 0.8345], ["N", 0.1896, 0.6331, 0.3497], ["O", 0.0808, 0.6636, 0.0795], ["O", 0.9857, 0.2227, 0.2538], ["O", 0.9318, 0.8067, 0.9212], ["Ti", 0.9957, 0.7471, 0.4484], ["Hf", 0.3937, 0.6734, 0.2237], ["O", 0.8174, 0.0105, 0.651], ["O", 0.9885, 0.6811, 0.5996], ["O", 0.23, 0.5564, 0.8378], ["O", 0.2734, 0.0318, 0.1468], ["Ti", 0.818, 0.4827, 0.382], ["O", 0.3345, 0.6724, 0.0458], ["Hf", 0.4001, 0.5733, 0.7214], ["Ti", 0.1998, 0.6577, 0.9515], ["N", 0.8037, 0.2255, 0.7637], ["O", 0.5427, 0.573, 0.6164], ["Ti", 0.1591, 0.0411, 0.5219], ["O", 0.8166, 0.8992, 0.1324], ["N", 0.2889, 0.692, 0.6332], ["O", 0.5375, 0.1836, 0.6238], ["O", 0.6679, 0.5527, 0.3296], ["Ti", 0.7407, 0.2901, 0.1423], ["O", 0.7506, 0.2195, 0.2949], ["N", 0.4463, 0.7491, 0.8103], ["Ti", 0.6813, 0.1098, 0.7023], ["N", 0.0021, 0.1469, 0.5269], ["Ti", 0.2191, 0.4426, 0.3577], ["O", 0.9657, 0.7746, 0.2665], ["O", 0.8319, 0.4372, 0.2095], ["O", 0.0687, 0.9845, 0.6975], ["O", 0.8561, 0.8339, 0.4642], ["O", 0.3264, 0.3041, 0.3683], ["Ti", 0.5126, 0.1494, 0.0442], ["Ti", 0.0632, 0.6027, 0.2429], ["Ti", 0.4115, 0.3558, 0.9315], ["Ti", 0.4268, 0.2688, 0.5087], ["O", 0.9149, 0.4413, 0.6568], ["Hf", 0.6895, 0.5572, 0.1369], ["N", 0.1961, 0.0617, 0.3629], ["O", 0.9447, 0.0122, 0.2977], ["O", 0.4733, 0.1423, 0.2191], ["N", 0.6817, 0.1253, 0.0768], ["O", 0.3806, 0.2915, 0.0811], ["Ti", 0.3435, 0.0166, 0.288], ["Ti", 0.9526, 0.106, 0.696], ["O", 0.396, 0.9856, 0.7782], ["Ti", 0.4379, 0.0348, 0.6193], ["N", 0.5869, 0.949, 0.6547], ["N", 0.7617, 0.7462, 0.7211]]}, "structure_after_r2scan": {"lattice_angstrom": [[11.28, -0.109, 0.101], [-0.109, 10.943, -0.053], [0.101, -0.053, 10.921]], "sites_fractional": [["O", 0.5431, 0.2963, 0.3907], ["O", 0.625, 0.9504, 0.2616], ["N", 0.1068, 0.2107, 0.0715], ["O", 0.3765, 0.3947, 0.6192], ["N", 0.66, 0.5808, 0.9471], ["N", 0.2799, 0.1702, 0.5904], ["Ti", 0.9421, 0.7863, 0.1002], ["Ti", 0.861, 0.6063, 0.6601], ["Ti", 0.5278, 0.6749, 0.9687], ["O", 0.4494, 0.6771, 0.4089], ["Ti", 0.1393, 0.2235, 0.9019], ["O", 0.6686, 0.7927, 0.4512], ["N", 0.1134, 0.4363, 0.2331], ["Ti", 0.6521, 0.9334, 0.0879], ["Ti", 0.2278, 0.3129, 0.662], ["O", 0.4563, 0.5048, 0.8854], ["Ti", 0.4556, 0.3412, 0.2354], ["O", 0.445, 0.0747, 0.4408], ["O", 0.8779, 0.3369, 0.444], ["O", 0.9546, 0.5816, 0.3724], ["Hf", 0.0874, 0.0688, 0.1956], ["Ti", 0.3172, 0.827, 0.7438], ["Ti", 0.5535, 0.9134, 0.8279], ["O", 0.5009, 0.9839, 0.0232], ["N", 0.058, 0.2683, 0.7368], ["N", 0.8492, 0.2965, 0.0009], ["Ti", 0.7775, 0.6997, 0.8995], ["O", 0.834, 0.6556, 0.0823], ["O", 0.5169, 0.2416, 0.9003], ["N", 0.1489, 0.3912, 0.5187], ["Hf", 0.2886, 0.7655, 0.4672], ["O", 0.1252, 0.8534, 0.4751], ["O", 0.742, 0.0436, 0.4395], ["O", 0.0421, 0.9345, 0.0748], ["Ti", 0.0141, 0.3392, 0.1109], ["N", 0.5568, 0.681, 0.1444], ["Hf", 0.5989, 0.1159, 0.35], ["N", 0.6026, 0.367, 0.1392], ["O", 0.1798, 0.0701, 0.8868], ["Hf", 0.9185, 0.3834, 0.8354], ["N", 0.6469, 0.8188, 0.9489], ["O", 0.0529, 0.4019, 0.9549], ["O", 0.3819, 0.4898, 0.2539], ["Ti", 0.8875, 0.162, 0.3801], ["Ti", 0.7946, 0.148, 0.9169], ["Ti", 0.0027, 0.3305, 0.5625], ["Hf", 0.0575, 0.9341, 0.8824], ["N", 0.6593, 0.0556, 0.8454], ["O", 0.1904, 0.8053, 0.8619], ["O", 0.3488, 0.8529, 0.2969], ["Ti", 0.7366, 0.8604, 0.6021], ["O", 0.9332, 0.0671, 0.8824], ["Ti", 0.6041, 0.6387, 0.4629], ["Ti", 0.7863, 0.9114, 0.3321], ["O", 0.7669, 0.5655, 0.5239], ["O", 0.3117, 0.9259, 0.5777], ["O", 0.8723, 0.5644, 0.8329], ["O", 0.2764, 0.3032, 0.8386], ["N", 0.2037, 0.6298, 0.348], ["O", 0.0819, 0.6605, 0.0738], ["O", 0.9776, 0.2193, 0.2529], ["O", 0.9266, 0.8036, 0.9248], ["Ti", 0.9989, 0.7529, 0.4483], ["Hf", 0.3976, 0.6763, 0.225], ["O", 0.8167, 0.006, 0.6566], ["O", 0.9922, 0.6772, 0.5979], ["O", 0.2366, 0.5553, 0.8379], ["O", 0.2593, 0.033, 0.143], ["Ti", 0.8239, 0.4827, 0.3799], ["O", 0.3378, 0.673, 0.0494], ["Hf", 0.4066, 0.5757, 0.7178], ["Ti", 0.2071, 0.6594, 0.9529], ["N", 0.8082, 0.2254, 0.7568], ["O", 0.5477, 0.5885, 0.6097], ["Ti", 0.1603, 0.0413, 0.5271], ["O", 0.8017, 0.8758, 0.1571], ["N", 0.2971, 0.6945, 0.6354], ["O", 0.5391, 0.1829, 0.6216], ["O", 0.6709, 0.5491, 0.3276], ["Ti", 0.7437, 0.2844, 0.1434], ["O", 0.7458, 0.217, 0.2995], ["N", 0.4463, 0.7506, 0.8157], ["Ti", 0.6847, 0.1152, 0.6937], ["N", 0.9962, 0.1467, 0.5243], ["Ti", 0.2229, 0.442, 0.3573], ["O", 0.9935, 0.7687, 0.2645], ["O", 0.8336, 0.4325, 0.2071], ["O", 0.0641, 0.9833, 0.6937], ["O", 0.8712, 0.8468, 0.472], ["O", 0.3271, 0.3008, 0.3668], ["Ti", 0.5226, 0.1486, 0.0426], ["Ti", 0.0769, 0.6055, 0.2417], ["Ti", 0.4074, 0.353, 0.9298], ["Ti", 0.4192, 0.2656, 0.5066], ["O", 0.9155, 0.4405, 0.6548], ["Hf", 0.6909, 0.5521, 0.1331], ["N", 0.1879, 0.0614, 0.3638], ["O", 0.9234, 0.0087, 0.3023], ["O", 0.4708, 0.1425, 0.2164], ["N", 0.687, 0.117, 0.0753], ["O", 0.3793, 0.2981, 0.0835], ["Ti", 0.3328, 0.0225, 0.2802], ["Ti", 0.9513, 0.105, 0.6906], ["O", 0.4038, 0.9873, 0.783], ["Ti", 0.4453, 0.0331, 0.6215], ["N", 0.5851, 0.9414, 0.6473], ["N", 0.7635, 0.7462, 0.7187]]}, "run_times": ["r²SCAN and HSE06 on the channel's crystal in our DFT code (4 atoms): 11 s on 16 vCPUs (Intel Xeon).", "melt and quench of the insulator on the channel with PET-MAD, 10 runs (288 atoms): 528 to 2,884 s each on 16 vCPUs (AMD EPYC, Intel Xeon).", "r²SCAN relaxation of the stack in our DFT code, 10 runs (378 atoms): 586 to 856 s each on 16 vCPUs (Intel Xeon).", "melt, quench and vibrations of the glass with PET-MAD, on its energy's gradient, 6 runs (107 atoms): 3,685 to 4,934 s each on 4 vCPUs (AMD EPYC).", "r²SCAN relaxation of the glass in our DFT code, 5 runs (107 atoms): 174 to 924 s each on 16 vCPUs (AMD EPYC, Intel Xeon).", "levels of the glass in our DFT code, once with HSE06 and twice with dielectric-dependent PBE0, 5 runs (107 atoms): 332 to 350 s each on 16 vCPUs (AMD EPYC).", "r²SCAN relaxation of the glass in our DFT code, with no result: 297 s on 16 vCPUs (AMD EPYC)."]}